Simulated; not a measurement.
{"property": "core-level binding energies and their shifts (XPS)", "surface": "bare RuAl(110)", "species": "O2 (oxygen), after a reaction on the surface. It is split into 2 × O (bonded to the surface's Al and Ru). Within the adsorbate 1 O–O bond opened.", "structure_from": "r²SCAN+rVV10 in our DFT code relaxed it, after a search with a learned potential. That search was for the whole adsorbate and met this product on the way, so other products may lie lower, and the barrier to it wasn't calculated. In that functional it lies at -6.52 eV from the clean slab and the free adsorbate.", "series": ["Core levels of the products of the adsorption of light diatomic gases on bare RuAl(110), changing the molecule", "Core levels of the products of the adsorption of oxidants on bare RuAl(110), changing the oxidant", "Core levels of the products of the adsorption of O2 on bare silicides and aluminides, changing the compound"], "slab": "The slab was cut from the bulk crystal, with 4 atomic layers. The lowest 2 are held at the bulk's places. Here its cell has 32 Ru, 32 Al and 2 O in all, on 1.00 nm², which makes 1.00 of the added species per nm².", "definition": "A binding energy is the energy that takes one electron out of that atom's core shell, with the other electrons relaxed and the nuclei held, as in the main line of an X-ray photoelectron spectrum (XPS). It counts from the Fermi level. For a shift from a gas, the clean face's work function is added. A shift is this line less the other, so that a positive one is a higher binding energy. Its initial-state part is the change in the depth of the shell's Kohn–Sham level without a hole, and its final-state part is the rest, which is negative where the hole is better screened. Satellites, multiplets and vibrations are left out.", "method": "Plane-wave PAW DFT in VASP 6.6.1, in r²SCAN, RPBE and PBEsol, all on that one structure, with a cutoff of 450 eV, real-space projectors, Gaussian smearing of 0.15 eV, a Γ-centred 3×3 mesh, and the Coulomb kernel cut off across the vacuum. The PAW files are Ru, Al_GW and O. Each energy is the difference of two self-consistent total energies, with and without the hole (ΔSCF). The hole is spherical and has no spin, and the rest of the core is frozen. The runs have no spin. The electron goes to the Fermi level. Our own classical correction, for a charge and its mirror image with the calculated dipole, takes out the repulsion of the hole's periodic images. Charges are Bader's, from critic2, and count the hole's own. They're only a rough guide to a shift, since a hole makes its atom's basin swell, and the border between two atoms of one element moves easily. So a species' gain of Bader electrons overstates what the hole draws from the slab, most of all where its atom is bonded to the surface. A bond here is a distance within about 0.4 Å of the sum of two covalent radii.", "scale": "The calculation gives only differences, so each functional is made to match one measured line of each element, which no shift depends on: O 1s at 539.9 eV in H2O gas (as given by Ozaki et al., 2016); Al 2p3/2 at 72.7 eV from the Fermi level in aluminium (as given by Preobrajenski et al., 2021); Ru 3d5/2 at 280 eV from the Fermi level in ruthenium (as given by the X-Ray Data Booklet).", "known_errors": "Our lab check was on faces of metals, clean and with atoms or small molecules. r²SCAN missed 19 measured shifts of the substrate's own top atoms by 0.07 eV on average, or 20% of their mean size (RPBE by 0.06 eV and PBEsol by 0.06 eV), and by 0.1 at most, and had the right sign in 15 of the 15 of 0.2 eV or more. It missed 34 binding energies by 0.20 eV on average, or 0.05% (RPBE by 0.26 eV and PBEsol by 0.27 eV), and by 0.7 at most. In a change of those from one species or surface to another it missed by 0.29 eV, or 23% of the changes' mean size. That met our own marks. It had no case like this one, with such a species on this sort of substrate, so these values' errors may be larger. The scale of Al and Ru is set in a metallic crystal, and carries over to other materials less well. On such scales r²SCAN's binding energies of gases were off from measurements by -0.1 to +0.1 eV for Sn, -1.2 to -0.3 eV for Ti, -1.1 to -0.3 eV for Cr, +0.3 to +0.4 eV for Fe and +0.2 to +0.9 eV for Co (at most 0.3%), and no other element was tested. A distance between such a line and another element's has that error too, and shifts between like compounds should be surer. On the molecules by which we chose the PAW files, r²SCAN's shifts differed on average from those of all-electron PySCF, whose whole core relaxes, by 0.03 eV for O (2%; 8 molecules; 0.05 eV in the final-state part alone), 0.15 eV for Al (6%; 6 molecules; 0.09 eV in the final-state part alone) and 0.34 eV for Ru (5%; 3 molecules; 0.07 eV in the final-state part alone). In tests on Al, Cu or Ru, a line moved by 0.02 eV on average and 0.07 at most with the holes twice as far apart, at the same coverage (6 holes, in PBEsol); by 0.01 eV on average and 0.02 at most with a finer k-mesh (6 holes, in PBEsol); by 0.04 eV on average and 0.14 at most with a cutoff of 600 eV and exact projectors (6 holes, in r²SCAN). At the top of a tall species the holes' distance moved one by 0.11 eV. No thicker slab of a metal was tested. No shift of a surface species from a free molecule was checked against measurements, and such a one also has the error of the face's vacuum level. The lines are for this coverage, and include the field of the species in the other cells. In three PBEsol tests outside metals, a quarter of the coverage moved a line by 0.14 to 0.37 eV, or 14 to 27% of the species' change to the vacuum level. A line also depends on its structure: bonds 0.02 Å shorter moved one molecule's Hf 4f by 0.22 eV.", "substrate": {"about": "Its own lines are of a hole in a supercell of 128 atoms of the bulk crystal, at the slab's calculated lattice. The scales' crystals have lattices of their own, so even a pure metal's line can differ a little from the one that sets its scale.", "binding_energy_eV": {"Ru 3d5/2": {"r²SCAN": 278.67, "RPBE": 278.71, "PBEsol": 278.68}, "Al 2p3/2": {"r²SCAN": 71.62, "RPBE": 71.71, "PBEsol": 71.67}}, "clean_face's_work_function_eV": {"r²SCAN": 4.75, "RPBE": 4.58, "PBEsol": 4.8}, "work_function_with_the_species_in_r²SCAN_eV": 5.0}, "lines": [{"line": "O 1s", "atom": "O1", "which_is": "O, bonded to 2 Al and 2 Ru of the surface", "atoms_like_it_with_itself": 2, "bond_lengths_ang": {"surface Al": [1.8, 1.81], "surface Ru": [2.35, 2.37]}, "height_over_the_clean_face's_outermost_heavy_atom_ang": 1.1, "binding_energy_eV": {"r²SCAN": 529.71, "RPBE": 529.75, "PBEsol": 529.95}, "shifts": [{"from": "free H2O's O bonded to 2 H", "eV": {"r²SCAN": -5.44, "RPBE": -5.57, "PBEsol": -5.15}, "initial-state_part_in_r²SCAN_eV": 0.3, "final-state_part_in_r²SCAN_eV": -5.74}], "in_r²SCAN": {"bader_charge_without_and_with_the_hole_e": [-1.44, -0.93], "species'_gain_of_bader_electrons_with_the_hole": 0.5, "correction_for_the_hole's_images_already_included_eV": 0.0}}, {"line": "Al 2p3/2", "atom": "Al2", "which_is": "surface Al bonded to 6 Ru, and to 2 O of the species", "atoms_like_it_with_itself": 1, "bond_lengths_ang": {"Ru": [2.6, 2.6, 2.6, 2.6, 2.68, 2.69], "species O": [1.8, 1.8]}, "height_over_the_clean_face's_outermost_heavy_atom_ang": 0.2, "binding_energy_eV": {"r²SCAN": 72.47, "RPBE": 72.5, "PBEsol": 72.44}, "shifts": [{"from": "the substrate's own line", "eV": {"r²SCAN": 0.85, "RPBE": 0.8, "PBEsol": 0.77}, "initial-state_part_in_r²SCAN_eV": 0.59, "final-state_part_in_r²SCAN_eV": 0.26}], "in_r²SCAN": {"bader_charge_without_and_with_the_hole_e": [2.2, 1.54], "correction_for_the_hole's_images_already_included_eV": 0.0}}, {"line": "Ru 3d5/2", "atom": "Ru3", "which_is": "surface Ru bonded to 6 Al and 4 Ru, and to O of the species", "atoms_like_it_with_itself": 4, "bond_lengths_ang": {"Al": [2.53, 2.54, 2.56, 2.58, 2.6, 2.61], "Ru": [2.92, 2.97, 2.98, 3.07], "species O": [2.37]}, "height_over_the_clean_face's_outermost_heavy_atom_ang": 0.0, "binding_energy_eV": {"r²SCAN": 278.58, "RPBE": 278.61, "PBEsol": 278.61}, "shifts": [{"from": "the substrate's own line", "eV": {"r²SCAN": -0.08, "RPBE": -0.09, "PBEsol": -0.07}, "initial-state_part_in_r²SCAN_eV": 0.05, "final-state_part_in_r²SCAN_eV": -0.13}], "in_r²SCAN": {"bader_charge_without_and_with_the_hole_e": [-1.46, -1.35], "correction_for_the_hole's_images_already_included_eV": 0.0}}, {"line": "Al 2p3/2", "atom": "Al4", "which_is": "surface Al bonded to 6 Ru and Al, and to O of the species", "atoms_like_it_with_itself": 2, "bond_lengths_ang": {"Ru": [2.56, 2.56, 2.58, 2.61, 2.61, 2.7], "Al": [2.86], "species O": [1.81]}, "height_over_the_clean_face's_outermost_heavy_atom_ang": 0.1, "binding_energy_eV": {"r²SCAN": 72.12, "RPBE": 72.19, "PBEsol": 72.16}, "shifts": [{"from": "the substrate's own line", "eV": {"r²SCAN": 0.5, "RPBE": 0.48, "PBEsol": 0.49}, "initial-state_part_in_r²SCAN_eV": 0.51, "final-state_part_in_r²SCAN_eV": -0.01}], "in_r²SCAN": {"bader_charge_without_and_with_the_hole_e": [1.95, 0.88], "correction_for_the_hole's_images_already_included_eV": 0.0}}], "agreement_of_the_functionals": {"shifts_whose_sign_they_agree_on": 3, "shifts_whose_sign_they_disagree_on": 0, "other_shifts_within_0.1_eV_of_zero_in_one_or_more": 1, "their_mean_span": "0.14 eV, or 8% of the shifts' mean size"}, "clean_face's_top_atoms'_binding_energies_in_r²SCAN_eV": ["Ru bonded to 6 Al and 4 Ru, 0.0 Å deep: 278.53", "Al bonded to 6 Ru and 4 Al, 0.0 Å deep: 71.71", "Al bonded to 8 Ru and 6 Al, 2.1 Å deep: 71.68", "Ru bonded to 8 Al and 6 Ru, 2.1 Å deep: 278.81"], "structure": {"about": "In Å, with z along the outward normal. The atoms with lines are numbered, and the rest of the species and the slab's nearest atoms follow.", "cell_ang": [[11.907, 0.0, 0.0], [-5.954, 8.42, 0.0], [0.0, 0.0, 18.0]], "atoms": ["O1 0.00 0.00 0.00", "Al2 1.56 0.01 -0.91", "Ru3 3.09 -2.08 -1.10", "Al4 -1.53 0.01 -0.97", "O 3.12 0.02 0.00", "Al 4.65 0.01 -0.97", "Ru 3.09 2.10 -1.10", "Ru 0.02 -2.07 -1.10", "Ru 0.02 2.10 -1.10", "Al 4.54 -2.10 -3.18", "Al 1.56 -4.10 -1.11", "Ru -2.96 -2.11 -1.08", "Ru -2.96 2.14 -1.09", "Al 4.53 -4.20 -1.11", "Ru -2.90 0.01 -3.16", "Al 1.56 -2.10 -3.17", "Ru 0.07 0.01 -3.14", "Ru 3.04 0.01 -3.14", "Al -4.39 0.01 -1.07", "Ru 3.05 -4.20 -3.17", "Ru 6.07 -2.11 -1.09", "Al -1.42 -2.10 -3.18", "Al -1.42 2.12 -3.18", "Al 1.56 2.12 -3.17"]}, "run_times": ["the ground state of a slab in VASP, in PBEsol and then RPBE and then r²SCAN (66 atoms): 1,073 s on 16 vCPUs (AMD EPYC).", "a core hole of a slab in VASP, in PBEsol and then RPBE and then r²SCAN, 4 runs (66 atoms): 533 to 735 s each on 16 vCPUs (AMD EPYC, Intel Xeon)."]}